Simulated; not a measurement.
{"formula": "CdSnSbP", "space_group": "Cc", "property": "surface energy and band edges", "of": {"face": "(0 0 1)", "terminations": ["CdSn, with SbP at 1.52 Å beneath it as cut", "SbP, with CdSn at 1.52 Å beneath it as cut"]}, "method": {"name": "r²SCAN+rVV10 on a slab", "program": "dft"}, "notes": ["The cut breaks 2.6 Cd–P (2.56 Å), 2.6 Cd–Sb (2.83 Å), 2.6 Sn–P (2.55 Å) and 2.6 Sn–Sb (2.80 Å) bonds per nm², for the two new faces together.", "The slab's two sides differ, so its energy and stress are their means, and any pair of numbers is in the order of the terminations.", "The slab is bare and stoichiometric. A learned potential (PET-OMat) chose its cut.", "The values leave out spin–orbit coupling."], "caution": "Some of these results are doubtful; see the notes after them.", "values": {"mean_surface_energy_J_per_m2": null, "ionisation_energy_eV": null, "electron_affinity_eV": null}, "structure": {"cell": {"a": 8.801, "b": 8.81, "c": 7.432, "beta": 125.24}, "sites": [["Cd", "4a", 0, 0.1485, 0], ["Sn", "4a", 0.0355, 0.3877, 0.5012], ["Sb", "4a", 0.1457, 0.121, 0.7504], ["P", "4a", 0.1446, 0.3806, 0.251]], "relaxed_in": "r²SCAN+rVV10", "starting_structure": "a calculated one from the Open Quantum Materials Database", "slab": {"atoms": 32, "thickness_A": 24.3, "surface_cell": {"a": 6.23, "b": 6.23, "gamma": 90.1}}}, "ground_state": {"method": "r²SCAN+rVV10", "program": "dft", "energy_above_hull_meV_per_atom": 20, "magnetic_order": "none"}, "notes_on_the_results": {"notes": ["As cut, the slab seems to have an electric field inside, from a polar cut or from charge that passes between its sides, and it wasn't relaxed. Another termination of this face needn't have one. Such a field tilts a slab's levels, and makes its energy depend on its thickness. So its figures are unreliable, and none is given as a value.", "The remaining notes are on the crystal's structure and ground state.", "In r²SCAN+rVV10, a gap as narrow as this crystal's is often half the real one, or less."], "on_the_method": {"known_error": "None applies, since it gives no value."}}, "run_times": {"this_property": ["The learned potential PET-OMat, first guess at the structure, which DFT may not use (8 atoms): 8 s on 4 vCPUs (Intel Xeon).", "The learned potential PET-OMat, screening and relaxations of candidate slabs, 4 runs (at most 128 atoms): from 51 s (1 face) to 3.0 min (13 faces) on 16 vCPUs, summing to 6.4 min.", "r²SCAN+rVV10 single point, 36 runs: from 20 s (16 atoms, 90 k-points) to 6.6 min (64 atoms, 36 k-points, cell with vacuum) on 16 vCPUs (AMD EPYC), summing to 68 min.", "r²SCAN+rVV10 single point, 4 runs (8 atoms): from 24 s (150 k-points) to 34 s (140 k-points) on 4 vCPUs (AMD EPYC), summing to 2.0 min.", "r²SCAN+rVV10 relaxation in a fixed cell, 10 runs (cell with vacuum): from 58 s (24 atoms, 12 k-points, 6 steps) to 6.3 min (64 atoms, 18 k-points, 6 steps) on 16 vCPUs (AMD EPYC), summing to 23 min.", "HSE06 single point with band energies, 2 runs (8 atoms, 75 k-points): 61 s (bands at 4 k-points) and 77 s (bands at 5 k-points) on 16 vCPUs (Intel Xeon).", "r²SCAN+rVV10 single point with band energies (8 atoms, 75 k-points, bands at 1 k-point): 13 s on 4 vCPUs (AMD EPYC).", "r²SCAN+rVV10 single point with band energies, 3 runs (64 atoms, bands at 17 k-points, cell with vacuum): from 3.7 min (12 k-points) to 5.7 min (36 k-points) on 16 vCPUs (AMD EPYC), summing to 14 min.", "HSE06 single point (24 atoms, 12 k-points, cell with vacuum): 19 min on 16 vCPUs (AMD EPYC).", "HSE06 single point, 3 runs (48 atoms, cell with vacuum): from 35 min (6 k-points) to 74 min (8 k-points) on 32 vCPUs (AMD EPYC), summing to 2.6 h.", "Together these used 118 vCPU-hours.", "These runs were for 7 cuts of its faces together."]}}